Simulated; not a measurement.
{"formula": "Nb2PtAl3", "space_group": "P6_3/mmc", "property": "relaxed structure and formation energy", "method": {"name": "r²SCAN", "program": "dft", "known_error": "On alloys and other crystals with few anions or none in our tests, it missed measured formation enthalpies by 0.05 eV per atom and volumes by 1.5% on average. Its competing phases and elements may have used one too. Put on one zero, their energies agreed within 0.13 meV per atom in nine of ten, but about one magnetic run in fifty ended in another state."}, "notes": ["A learned potential took the relaxation's first steps, and DFT finished it. No distortion of lower symmetry was looked for, except any that an order of spins or orbitals brings, so the crystal may be unstable against one.", "The values with spin–orbit coupling rest on a further run, with no atom moved. All the others leave it out.", "The hull is built from a list of measured and predicted phases of these elements, in the same method. Most of those were relaxed by a learned potential and then loosely by DFT, which in a few left the potential's cell as it was.", "In our tests the cohesive energies of 22 transition metals missed by 0.4 eV per atom on average, and a compound carries its elements' errors in proportion.", "The states at the Fermi level are averaged over about 0.1 eV.", "The formation energy is relative to bcc Nb, fcc Pt and fcc Al.", "Our list of phases has no other structure of this formula, so none was compared."], "values": {"formation_energy_eV_per_atom": -0.769, "energy_above_hull_meV_per_atom": 0, "cohesive_energy_eV_per_atom": 5.66, "band_gap_eV": 0.0, "states_at_fermi_level_per_eV_per_atom": 0.22, "unenhanced_sommerfeld_coefficient_mJ_per_K2_per_mol_of_atoms": 0.53, "density_g_per_cm3": 8.2, "volume_Å3_per_atom": 15.6, "magnetic_order": "none", "formation_energy_with_spin_orbit_eV_per_atom": -0.767, "band_gap_with_spin_orbit_eV": 0.0, "states_at_fermi_level_with_spin_orbit_per_eV_per_atom": 0.23, "dimensions_of_bonding": 3, "is_polar": false, "nearest_neighbours_Å": {"Pt–Al": 2.52, "Nb–Nb": 2.83}, "neighbours": {"Nb": "4 Nb (1 at 2.83 and 3 at 3.22 Å), 9 Al at 2.96 Å and 3 Pt at 3.06 Å", "Pt": "6 Al at 2.52 Å and 6 Nb at 3.06 Å [icosahedron]", "Al": "2 Pt at 2.52 Å, 4 Al (2 at 2.53 and 2 at 2.67 Å) and 6 Nb at 2.96 Å [icosahedron]"}, "shortest_distances_of_other_pairs_Å": {"Pt–Pt": 3.99}, "lowest_mixture_of_other_formulas": [{"formula": "Nb2Al", "space_group": "P4_2/mnm", "share_of_atoms": 0.45, "formation_energy_eV_per_atom": -0.349, "structure_is_from": "the Materials Project"}, {"formula": "Pt2Al3", "space_group": "P-3m1", "share_of_atoms": 0.417, "formation_energy_eV_per_atom": -1.083, "structure_is_from": "the Materials Project"}, {"formula": "NbAl3", "space_group": "I4/mmm", "share_of_atoms": 0.133, "formation_energy_eV_per_atom": -0.481, "structure_is_from": "the Materials Project"}], "energy_above_that_mixture_meV_per_atom": -97}, "structure": {"cell": {"a": 5.202, "c": 7.986}, "sites": [["Nb", "4f", "1/3", "2/3", 0.0728], ["Pt", "2a", 0, 0, 0], ["Al", "6h", 0.8291, 0.6582, 0.25]], "relaxed_in": "r²SCAN", "before_relaxation": {"source": "a calculated one from the Open Quantum Materials Database", "space_group": "P6_3/mmc", "cell": {"a": 5.229, "c": 8.007}, "sites": [["Nb", "4f", "1/3", "2/3", 0.0737], ["Pt", "2a", 0, 0, 0], ["Al", "6h", 0.8286, 0.6572, 0.25]]}}, "notes_on_the_results": {"notes": ["The relaxed crystal is itself among the listed phases, one from OQMD.", "No lower state came from starting with parallel spins.", "Its electrons could fill whole bands, but these overlap the next by at least 0.92 eV."]}, "run_times": {"relaxation_and_ground_state": ["The learned potential PET-MAD, first guess at the structure, which DFT may not use (12 atoms): 13 s on 4 vCPUs (AMD EPYC).", "r²SCAN single point, 5 runs (12 atoms): from 11 s (245 k-points, spin-polarised, light settings) to 21 s (700 k-points) on 4 vCPUs (AMD EPYC), summing to 67 s.", "r²SCAN relaxation (12 atoms, 245 k-points, 5 steps): 12 s on 16 vCPUs (AMD EPYC).", "r²SCAN single point with band energies (12 atoms, 320 k-points, bands at 129 k-points): 9 s on 16 vCPUs (AMD EPYC).", "r²SCAN single point with density of states (12 atoms, 144 k-points, 1,152-point k-mesh for the density of states): 20 s on 4 vCPUs (AMD EPYC).", "r²SCAN+SOC single point with density of states (12 atoms, 144 k-points, 1,152-point k-mesh for the density of states): 19 s on 16 vCPUs (AMD EPYC).", "Together these used 17 vCPU-minutes."]}}